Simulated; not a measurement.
{"formula": "Y(HSeO3)(SeO3)·2H2O", "space_group": "P2_12_12_1", "property": "band gap", "method": {"name": "HSE06, without phonons or spin–orbit coupling, but for the values that name the coupling", "program": "dft"}, "notes": ["HSE06's band edges were sought on its k-mesh, at points where the ground state's bands lie at or near their edges, and where its own levels pointed to a narrower gap. So a place that symmetry doesn't fix is usually taken from those bands, and is only rough.", "Coordinates of k are in the reciprocal axes of the conventional cell."], "structure": {"cell": {"a": 6.558, "b": 6.874, "c": 15.908}, "sites": [["Y", "4a", 0.124, 0.1176, 0.2163], ["H", "4a", 0.0246, 0.4265, 0.0986], ["H", "4a", 0.0456, 0.253, 0.8966], ["H", "4a", 0.106, 0.2583, 0.0375], ["H", "4a", 0.1889, 0.1683, 0.5488], ["H", "4a", 0.1815, 0.0759, 0.9167], ["Se", "4a", 0.1299, 0.3242, 0.4242], ["Se", "4a", 0.1528, 0.3777, 0.727], ["O", "4a", 0.0323, 0.8883, 0.6993], ["O", "4a", 0.0608, 0.2082, 0.5192], ["O", "4a", 0.105, 0.9071, 0.0993], ["O", "4a", 0.0871, 0.1674, 0.9423], ["O", "4a", 0.1093, 0.3099, 0.0959], ["O", "4a", 0.1459, 0.1204, 0.3639], ["O", "4a", 0.1866, 0.4396, 0.2596], ["O", "4a", 0.192, 0.7992, 0.2663]], "relaxed_in": "r²SCAN+rVV10", "starting_structure": "a measured one from the Crystallography Open Database"}, "values": {"band_gap_eV": 6.14, "gap_type": "indirect", "valence_top_at": "zone-boundary point k = (0, 0, 0.5)", "conduction_bottom_at": "near k = (0, 0.42, 0)", "least_direct_gap_eV": 6.25, "least_direct_gap_at": "Γ", "band_gap_with_spin_orbit_eV": 6.13}, "ground_state": {"method": "r²SCAN+rVV10", "program": "dft", "energy_above_hull_meV_per_atom": 0, "band_gap_eV": 5.05, "magnetic_order": "none"}, "notes_on_the_results": {"notes": ["The gap with spin–orbit coupling is HSE06's, less the 0.01 eV that the coupling takes from the gap in r²SCAN on this structure."], "on_the_method": {"known_error": "In our tests on 19 crystals other than halides to which it gave over 6 eV, HSE06 missed the measured gap, mostly an edge of absorption, by 0.65 eV on average, and was usually too narrow."}}, "run_times": {"this_property": ["HSE06 single point with band energies (64 atoms, 8 k-points, bands at 7 k-points): 67 s on 32 vCPUs (AMD EPYC).", "r²SCAN single point, 2 runs (64 atoms): 15 s (18 k-points) and 31 s (60 k-points) on 16 vCPUs (AMD EPYC).", "r²SCAN single point with band energies, 3 runs (64 atoms, 18 k-points): from 17 s (bands at 7 k-points) to 35 s (bands at 29 k-points) on 16 vCPUs (AMD EPYC), summing to 87 s.", "r²SCAN+SOC single point with band energies (64 atoms, 18 k-points, with a search for the band edges over many further k-points): 5.7 min on 16 vCPUs (AMD EPYC).", "Together these used 2.7 vCPU-hours.", "Of these, the runs added for a study of the band edges with spin–orbit coupling (methods run: r²SCAN, r²SCAN+SOC) used 2.1 vCPU-hours.", "A calculation may also rest on runs that weren't added for it."]}}